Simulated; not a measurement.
{"formula": "Y2HfP3", "space_group": "I4/mmm", "property": "optical response and colour of a metal", "method": {"name": "r²SCAN", "program": "dft", "known_error": "In our tests on 21 metals, its reflectance near 633 nm missed the measured one by 4 percentage points in the median, but by 19 to 28 in copper, TiN and AuAl₂, and in an earlier test by 38 in VN."}, "notes": ["The spectrum is that of independent particles, without local fields or spin–orbit coupling. The free electrons' damping isn't calculated, but taken as 0.1 eV. The transitions between bands are smeared by 0.1 eV, and their lifetimes, which would smooth peaks and dips, are left out.", "A reflectance is a flat surface's at normal incidence, and the colour is that of its mirror reflection in daylight. They and ε are means over polarisations. The film is free-standing and has that mean ε, and the sunlight is AM1.5G. The sphere is far smaller than the wavelength, and a value for a range is a mean over photon energy.", "The lowest plasmon is taken as the first energy at which ε₁ rises through zero with an ε₂ under 2, or under 5 if that zero is sharp. The strongest peak of energy loss can lie far higher. Over 8 eV ε₁ often grazes zero, so the plasmon can be many eV wide, and another zero could have counted. Its energy hasn't been tested against measurement."], "structure": {"cell": {"a": 3.904, "c": 16.479}, "sites": [["Y", "4e", 0, 0, 0.3331], ["Hf", "2a", 0, 0, 0], ["P", "2b", 0, 0, 0.5], ["P", "4e", 0, 0, 0.1603]], "relaxed_in": "r²SCAN", "starting_structure": "a calculated one from the Alexandria database"}, "values": {"unscreened_plasma_energy_of_free_electrons_eV": 4.53, "polarisation_of_plasmon_and_onset": "none, as they are those of the mean ε", "lowest_plasmon_eV": 17.5, "interband_onset_eV": null, "reflectance_percent": {"450 nm": 36, "550 nm": 33, "633 nm": 32, "650 nm": 32}, "permittivity_at_633_nm": {"ε1": 6.7, "ε2": 7.7}, "interband_ε2": {"0.5 eV": 4.6, "0.75 eV": 3.1, "1 eV": 2.4, "1.25 eV": 4.6, "1.5 eV": 6.1, "2 eV": 7.4, "3 eV": 10, "5 eV": 8.9}, "colour_CIELAB": {"L*": 64, "a*": 0, "b*": -4, "C*": 4}, "sunlight_absorbed_by_an_opaque_piece_percent": 58, "daylight_through_a_10_nm_film_percent": 44, "width_of_hyperbolic_range_eV": 0.0, "absorption_of_a_small_sphere_in_water_um2_per_um3": {"400 to 700 nm": 12, "700 to 1350 nm": 13}, "mean_interband_ε2_from_800_to_2500_nm": 4.1}, "ground_state": {"method": "r²SCAN", "program": "dft", "energy_above_hull_meV_per_atom": 55, "magnetic_order": "none"}, "notes_on_the_results": {"notes": ["The free electrons' plasma energy is 4.53 eV (4.5 across c and 4.6 along c). The mean ε₁ first rises through zero at 1.19 eV, but with an ε₂ of 5.3 that is too damped to count as a plasmon. The lowest zero that is sharp, or has little loss, is the plasmon at 17.50 eV.", "Up to 8 eV, the mean ε₂ of the transitions between bands has a local peak of 11 at 3.5 eV. It is already over 1 at 0.3 eV, the lowest energy that is looked at, so no onset is given. A clear window, in which it stays under 1 just above the plasmon, is looked for only where the plasmon lies under 5 eV.", "Between 0.5 and 5 eV, a small sphere of it in water absorbs with its most prominent peak at 1.07 eV, where its cross-section for each volume is 24 μm² per μm³ and ε is −3.0 + 4.3i for the polarisation that absorbs most. By 5 eV that cross-section has risen further, to 44. The sphere's plasmon needs ε₁ near −3.5 and a small ε₂.", "From 5.96 eV to 6.69 eV, ε₁ is negative for one polarisation and positive for another, and that is the widest of several such stretches. But to count as hyperbolic it has to be larger in size than ε₂ in both, and no such range is 0.05 eV wide. Within that stretch it comes nearest at 6.52 eV, where ε is −1.1 + 7.4i across c and 1.5 + 7.6i along c."]}, "run_times": {"this_property": ["r²SCAN single point with independent-particle optics (6 atoms, 512 k-points, 85 bands, k·p interpolation between the k-points): 48 s on 4 vCPUs (Intel Xeon)."]}}